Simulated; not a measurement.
{"formula": "SrAs2O4", "space_group": "C2", "property": "refractive index and optical absorption", "method": {"name": "r²SCAN+rVV10 by independent particles, moved to HSE06's gap, without excitons, local fields, phonons or spin–orbit coupling", "program": "dft", "known_error": "In our tests on 54 crystals with direct gaps over 1.2 eV, it missed the refractive index measured below the gap by 3% on average, while Abbe numbers were about a quarter too high, and absorption near the edge was often only half the measured."}, "notes": ["Local fields would lower the index and the absorption most for light polarised perpendicular to its layers. In our tests on four layered semiconductors, that index less the one within the layers was 0.2 to 0.6 too high, so a large birefringence may be half the real one, and a small one many times too small or of the wrong sign.", "Coordinates of k are in the reciprocal axes of the conventional cell.", "The remaining notes are on the crystal's structure and ground state.", "The gap in r²SCAN+rVV10 is typically 20 to 30% too narrow, by our tests."], "caution": "The crystal's structure or ground state is in some doubt; see the notes after the results.", "values": {"refractive_index_at_long_wavelengths": 1.81, "electronic_permittivity": 3.27, "refractive_index_at_589_nm": 1.84, "refractive_index_at_589_nm_by_polarisation": {"at 3° from a": 1.82, "nearly perpendicular to the ab plane": 1.84, "along b": 1.87}, "birefringence_at_long_wavelengths": 0.05, "birefringence_at_589_nm": 0.054, "abbe_number": 33, "onset_of_direct_absorption_at_1_per_μm_eV": 5.21, "onset_above_band_gap_eV": 0.11, "onset_of_direct_absorption_at_10_per_μm_eV": 5.48, "direct_absorption_at_589_nm_per_μm": 0, "efficiency_of_an_ideal_solar_cell_0.5_μm_thick_by_direct_absorption_percent": 0.0}, "structure": {"cell": {"a": 17.57, "b": 4.435, "c": 6.315, "beta": 93.12}, "sites": [["Sr", "4c", 0.2462, 0, 0.2501], ["As", "4c", 0.0954, 0.4641, 0.4253], ["As", "4c", 0.0915, 0.9651, 0.7835], ["O", "4c", 0.1049, 0.5706, 0.7074], ["O", "4c", 0.1067, 0.0702, 0.5047], ["O", "4c", 0.1821, 0.0103, 0.8969], ["O", "4c", 0.1896, 0.5083, 0.3677]], "relaxed_in": "r²SCAN+rVV10", "starting_structure": "a guess, made by putting other elements into another crystal's structure, and relaxing or resizing it with learned potentials"}, "ground_state": {"method": "r²SCAN+rVV10", "program": "dft", "energy_above_hull_meV_per_atom": 13, "magnetic_order": "none"}, "notes_on_the_results": {"notes": ["Every transition is moved up by 0.94 eV, which makes the least direct gap 5.11 eV, as in HSE06. That is also its band gap, to within 0.02 eV.", "The transition across r²SCAN+rVV10's least direct gap, at the zone-boundary point k = (1, 0, −0.5), is weak: its Kane energy 2|p|²/m is 0.26 eV, as a mean over polarisations. The first transition at that point whose mean Kane energy is 1 eV or more lies 1.69 eV higher.", "Some polarisation reaches 1 per μm at 5.13 eV, and at 5.38 eV all of them do, a spread of 0.25 eV. The first polarisation lies along b and the last perpendicular to the bc plane, 90° apart.", "Up to 12 eV, the mean ε₂, smoothed, has peaks of 3.1 at 6.0 eV, 3.5 at 7.5 eV, 3.8 at 8.4 eV and 3.4 at 10.8 eV.", "The onsets share the error of HSE06's gap. In our tests on crystals other than halides to which it gave 4 to 6 eV, HSE06 missed 14 measured band gaps by 0.4 eV on average, nearly always too narrow, and 28 edges of absorption by as much, either way.", "The remaining notes are on the crystal's structure and ground state.", "Learned potentials relaxed some other structures of this formula and put them higher, and DFT didn't calculate them, so one may still be lower."]}, "run_times": {"this_property": ["HSE06 single point with band energies (14 atoms, 25 k-points, bands at 7 k-points): 29 s on 16 vCPUs (AMD EPYC).", "r²SCAN+rVV10 single point with independent-particle optics, 2 runs (14 atoms, 80 k-points): 49 s (1 k-point for the optics, 38 empty bands) and 9.7 min (60 empty bands) on 4 vCPUs (AMD EPYC).", "Together these used 50 vCPU-minutes."]}}